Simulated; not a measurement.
{"material": "amorphous SiO₂/largely crystalline HfO₂ with an oxide layer of 75% Zr and 25% B", "family": "dipole layers between amorphous silica and largely crystalline hafnia", "design": {"dopant": "B", "codopant": "Zr", "share": 75}, "added_cations_1e14_per_cm2": {"B": 1.81, "Zr": 5.44}, "method": "Learned potentials made this structure. NEP89 quenched the two films, and PET-MAD relaxed them, and then, with every mass set to 25 u, melted the middle of the stack at 5000 K, held it at 3200 K for 4.5 ps, cooled it to 1400 K in 9 ps and then to 100 K, and relaxed it. r²SCAN at 500 eV (PAW, Γ point, dipole correction) then relaxed it for up to 12 steps, towards 0.12 eV/Å. Atoms tagged 0 stayed where the potentials put them, and those tagged 2 moved as one body. The undoped stacks' and crystalline oxides' values were calculated beforehand in the DFT code, with the same PAW files. A threshold shift is the vacuum step of a blank, which is the same stack with a layer of HfO₂, less this stack's.", "check_against_measurements": "This method missed its check: for six elements, differences between mean shifts were 0.32 V off, where 0.25 was allowed and predicting no change gives 0.44. That supports a large change's direction, and not its size. The other quantities are unchecked. No measured shift was compared for B. No measured shift was compared for Zr.", "limits": "There is no silicon channel, gate metal or fixed charge, and the layer was put at the interface by hand. The potentials have no explicit long-range electrostatics. PET-MAD's energies favour large dipoles more than r²SCAN's do, so it probably exaggerates differences between layers. The slab's free faces can set its gap. The melt's height is fixed by an assumed volume for each oxide, which the added thickness mostly repeats.", "note": "This is one small glass. Its step scatters from glass to glass by 0.6 to 1.2 V, depending on the layer, so only the mean of many is a prediction. A state's shares are as the DFT code divides it among the atoms, and another division would give other shares.", "zero_of_the_shifts": "The blank only adds HfO₂ to HfO₂, which should shift nothing, yet its vacuum step lies 0.26 ± 0.05 V from that of the stack with no layer, for an unknown cause. So the zero of these shifts is unsure by about that much, and those from the blank were mostly more negative than the measured ones. This layer's mean shift is negative from the blank and positive from the stack with no layer, so the calculation doesn't show which way it moves a threshold.", "threshold_shift_of_all_cells_V": {"mean": -0.106, "standard_error": 0.074, "cells": 128, "mean_from_the_stack_with_no_layer": 0.158}, "r2SCAN": {"vacuum_step_hafnia_less_silica_eV": -1.745, "slab_gap_eV": 4.321, "highest_filled_state_shares": {"Si": 0.0, "O": 0.95, "Hf": 0.05, "Zr": 0.0, "B": 0.0}, "lowest_empty_state_shares": {"Si": 0.0, "O": 0.39, "Hf": 0.34, "Zr": 0.26, "B": 0.0}, "threshold_shift_V": -0.657, "largest_force_left_eV_per_angstrom": 0.12, "dopants": {"B": {"effective_coordination_number": 2.93, "oxygen_bond_angstrom": 1.378, "share_of_its_oxygens_on_Si": 0.5, "share_of_its_oxygens_on_Hf": 0.17}, "Zr": {"effective_coordination_number": 4.55, "oxygen_bond_angstrom": 2.026, "share_of_its_oxygens_on_Si": 0.48, "share_of_its_oxygens_on_Hf": 0.44}}, "Si_O_Si_bridges": 39, "oxygens_on_one_Si": 18, "O_O_bonds": 0}, "structure_from_the_learned_potentials": {"cell_angstrom": [10.5, 10.5, 29.0], "elements": "Si O O O O O Si Si Si O O Si O O O O Si O Si O O Si Si O O O Si O O Si O O Si Si O Si O Si O O Si Si Si O O O O O Si O O O O O O O O O Si O O O Si O Si O Si O O O Si O Hf Hf Hf O O O O O O O O O O O O Hf Hf Hf O O Hf Hf Hf O Hf Hf O Hf Hf O O O O O Hf O O O Hf Hf O Hf O O O Hf O Hf O O O O O O O O Hf O O O O O O Hf Hf Hf O Hf O O O O Zr O O O O Zr O O O Zr Zr B O O Zr O O O B O Zr O O", "tags": "11100010111010010101100000010100011110001100100101010010101101101001010122221122211221111112112221212121112211112111221221111222221221212221112211111111111111111111111", "positions_angstrom": [[9.721, 6.733, 10.996], [9.895, 3.616, 10.184], [5.651, 9.277, 10.349], [1.648, 9.165, 5.642], [3.771, 7.743, 5.264], [7.476, 1.032, 5.905], [4.046, 3.082, 16.635], [8.667, 5.42, 8.319], [9.037, 6.644, 14.114], [3.455, 5.42, 11.961], [3.118, 2.584, 13.292], [5.131, 8.196, 6.052], [1.626, 7.346, 13.402], [7.151, 5.95, 8.199], [3.136, 3.356, 7.208], [3.368, 7.53, 9.883], [9.757, 3.975, 6.296], [8.848, 5.894, 9.929], [4.71, 3.02, 7.18], [8.07, 1.473, 13.577], [1.839, 4.175, 9.51], [0.182, 9.459, 6.258], [2.316, 7.725, 5.961], [6.136, 0.165, 7.928], [9.752, 8.157, 5.921], [8.655, 4.036, 7.485], [6.038, 0.501, 6.368], [10.042, 8.252, 10.554], [9.465, 2.635, 5.491], [0.781, 4.278, 10.744], [4.958, 1.707, 6.242], [1.26, 6.576, 5.542], [10.224, 6.617, 6.106], [5.426, 9.032, 11.956], [3.728, 4.342, 17.634], [6.098, 2.722, 10.041], [7.905, 9.614, 14.668], [5.891, 5.716, 7.21], [1.317, 1.88, 8.509], [0.708, 3.971, 7.013], [6.558, 10.293, 9.452], [6.041, 6.993, 13.975], [0.189, 0.71, 8.668], [9.818, 6.382, 7.678], [0.522, 2.403, 14.44], [0.458, 9.828, 7.834], [9.933, 0.17, 5.543], [6.528, 1.186, 10.261], [9.016, 1.282, 6.259], [5.363, 3.266, 11.36], [6.062, 6.858, 6.036], [10.332, 0.33, 10.197], [9.345, 1.273, 7.88], [4.539, 5.926, 8.101], [3.873, 8.75, 12.271], [2.402, 7.455, 7.571], [8.063, 9.674, 9.516], [9.585, 5.311, 5.368], [9.25, 9.677, 10.623], [6.195, 7.686, 12.503], [4.741, 8.423, 7.622], [6.131, 10.258, 12.786], [1.695, 3.232, 13.634], [5.104, 2.772, 8.724], [7.674, 10.447, 13.285], [5.697, 9.625, 5.545], [1.774, 3.389, 8.078], [0.684, 5.933, 11.03], [5.662, 4.224, 6.61], [7.535, 6.828, 14.61], [3.788, 7.325, 8.378], [8.55, 3.781, 12.139], [4.418, 4.492, 23.296], [7.918, 9.744, 23.314], [6.168, 1.827, 22.199], [7.918, 0.712, 21.921], [0.867, 4.789, 18.005], [2.082, 4.613, 14.418], [6.169, 8.45, 23.683], [4.419, 3.239, 21.711], [7.922, 8.494, 21.728], [7.913, 9.985, 17.837], [0.264, 9.716, 17.651], [6.166, 5.639, 23.728], [6.164, 0.393, 23.735], [4.912, 9.715, 17.645], [6.19, 9.876, 19.873], [9.752, 5.964, 18.614], [4.402, 8.683, 19.564], [2.57, 6.034, 18.368], [6.004, 4.581, 19.481], [4.418, 0.711, 21.914], [6.429, 6.084, 18.19], [9.579, 0.834, 18.414], [4.417, 9.746, 23.311], [0.917, 0.713, 21.914], [0.918, 4.493, 23.301], [7.889, 3.46, 19.608], [4.42, 8.491, 21.727], [3.869, 8.549, 16.312], [7.916, 4.491, 23.299], [8.139, 7.411, 17.932], [2.668, 0.396, 23.732], [9.639, 9.898, 19.878], [6.295, 7.324, 19.97], [9.662, 2.093, 20.049], [2.669, 7.082, 22.208], [9.664, 3.2, 23.674], [9.71, 0.649, 16.053], [1.017, 3.589, 12.174], [4.28, 3.343, 19.593], [0.966, 8.821, 19.527], [9.671, 8.452, 23.684], [7.948, 8.672, 19.624], [7.864, 2.011, 18.164], [2.504, 9.912, 15.848], [7.918, 5.967, 21.916], [9.667, 1.83, 22.203], [9.918, 7.661, 15.128], [9.669, 7.083, 22.209], [2.67, 5.64, 23.729], [2.74, 7.303, 20.048], [0.875, 7.249, 18.279], [9.567, 7.328, 20.114], [2.678, 2.134, 20.06], [2.669, 3.2, 23.666], [0.913, 3.24, 21.717], [9.669, 0.395, 23.736], [2.668, 1.829, 22.197], [7.917, 3.24, 21.714], [6.092, 2.07, 20.051], [9.668, 5.64, 23.729], [0.919, 5.964, 21.915], [8.108, 4.864, 18.135], [0.918, 8.49, 21.727], [9.048, 9.272, 16.21], [0.918, 9.747, 23.31], [6.168, 7.082, 22.207], [6.167, 3.198, 23.668], [0.992, 3.339, 19.568], [9.737, 4.546, 20.0], [2.712, 9.719, 19.326], [4.419, 5.965, 21.91], [2.668, 8.452, 23.681], [1.253, 6.328, 14.936], [2.671, 4.643, 19.87], [9.835, 5.255, 14.464], [6.088, 5.275, 16.445], [4.791, 2.165, 17.809], [1.298, 0.955, 16.215], [7.44, 3.807, 15.083], [8.684, 9.904, 12.112], [2.578, 6.922, 16.327], [6.195, 0.728, 18.395], [8.942, 3.168, 13.975], [6.258, 4.228, 15.606], [0.762, 1.913, 17.997], [2.762, 2.316, 16.114], [2.746, 7.189, 11.717], [5.138, 7.923, 14.967], [5.487, 5.496, 13.806], [4.446, 7.196, 18.056], [8.631, 3.63, 10.786], [9.117, 6.826, 12.498], [4.461, 4.035, 12.9], [7.547, 3.495, 9.946], [5.1, 3.389, 15.405]]}, "structure_after_r2SCAN": {"cell_angstrom": [10.5, 10.5, 29.0], "elements": "Si O O O O O Si Si Si O O Si O O O O Si O Si O O Si Si O O O Si O O Si O O Si Si O Si O Si O O Si Si Si O O O O O Si O O O O O O O O O Si O O O Si O Si O Si O O O Si O Hf Hf Hf O O O O O O O O O O O O Hf Hf Hf O O Hf Hf Hf O Hf Hf O Hf Hf O O O O O Hf O O O Hf Hf O Hf O O O Hf O Hf O O O O O O O O Hf O O O O O O Hf Hf Hf O Hf O O O O Zr O O O O Zr O O O Zr Zr B O O Zr O O O B O Zr O O", "tags": "11100010111010010101100000010100011110001100100101010010101101101001010122221122211221111112112221212121112211112111221221111222221221212221112211111111111111111111111", "positions_angstrom": [[9.752, 6.69, 10.942], [9.907, 3.592, 10.08], [5.649, 9.217, 10.29], [1.648, 9.165, 5.642], [3.771, 7.743, 5.264], [7.476, 1.032, 5.905], [4.041, 2.941, 16.326], [8.667, 5.42, 8.319], [9.091, 6.448, 14.027], [3.435, 5.32, 11.884], [3.089, 2.37, 13.024], [5.131, 8.196, 6.052], [1.592, 7.168, 13.34], [7.151, 5.95, 8.199], [3.136, 3.356, 7.208], [3.371, 7.537, 9.877], [9.757, 3.975, 6.296], [8.839, 5.852, 9.925], [4.71, 3.02, 7.18], [8.06, 1.306, 13.53], [1.881, 4.17, 9.494], [0.182, 9.459, 6.258], [2.316, 7.725, 5.961], [6.136, 0.165, 7.928], [9.752, 8.157, 5.921], [8.655, 4.036, 7.485], [6.038, 0.501, 6.368], [10.08, 8.199, 10.483], [9.465, 2.635, 5.491], [0.78, 4.237, 10.68], [4.958, 1.707, 6.242], [1.26, 6.576, 5.542], [10.224, 6.617, 6.106], [5.456, 8.905, 11.883], [3.695, 4.184, 17.327], [6.122, 2.664, 10.004], [7.952, 9.385, 14.533], [5.891, 5.716, 7.21], [1.317, 1.88, 8.509], [0.708, 3.971, 7.013], [6.57, 10.249, 9.428], [6.128, 6.85, 13.792], [0.189, 0.71, 8.668], [9.818, 6.382, 7.678], [0.546, 2.193, 14.266], [0.458, 9.828, 7.834], [9.933, 0.17, 5.543], [6.555, 1.131, 10.254], [9.016, 1.282, 6.259], [5.404, 3.204, 11.328], [6.062, 6.858, 6.036], [10.331, 0.3, 10.188], [9.345, 1.273, 7.88], [4.539, 5.926, 8.101], [3.927, 8.599, 12.281], [2.402, 7.455, 7.571], [8.074, 9.612, 9.453], [9.585, 5.311, 5.368], [9.267, 9.61, 10.547], [6.285, 7.555, 12.33], [4.741, 8.423, 7.622], [6.144, 10.117, 12.737], [1.708, 3.036, 13.47], [5.104, 2.772, 8.724], [7.69, 10.285, 13.21], [5.697, 9.625, 5.545], [1.774, 3.389, 8.078], [0.698, 5.88, 10.97], [5.662, 4.224, 6.61], [7.586, 6.648, 14.491], [3.788, 7.325, 8.378], [8.57, 3.622, 12.044], [4.476, 4.401, 22.96], [7.976, 9.654, 22.978], [6.226, 1.737, 21.864], [7.976, 0.622, 21.586], [0.926, 4.702, 17.634], [2.161, 4.392, 14.273], [6.228, 8.36, 23.348], [4.477, 3.148, 21.375], [7.98, 8.403, 21.393], [7.936, 9.914, 17.605], [0.299, 9.573, 17.378], [6.224, 5.549, 23.393], [6.223, 0.303, 23.4], [4.956, 9.631, 17.351], [6.223, 9.801, 19.59], [9.821, 5.883, 18.27], [4.451, 8.617, 19.259], [2.646, 5.942, 18.081], [6.043, 4.504, 19.143], [4.476, 0.621, 21.578], [6.478, 6.015, 17.882], [9.615, 0.754, 18.106], [4.476, 9.656, 22.975], [0.976, 0.622, 21.579], [0.976, 4.403, 22.966], [7.937, 3.388, 19.272], [4.479, 8.401, 21.392], [3.926, 8.438, 16.036], [7.975, 4.401, 22.964], [8.236, 7.398, 17.561], [2.726, 0.306, 23.396], [9.693, 9.823, 19.592], [6.378, 7.241, 19.642], [9.711, 2.026, 19.721], [2.728, 6.991, 21.873], [9.723, 3.109, 23.339], [9.705, 0.5, 15.861], [0.973, 3.502, 12.081], [4.333, 3.243, 19.262], [1.014, 8.719, 19.221], [9.729, 8.362, 23.349], [7.999, 8.61, 19.328], [7.915, 1.949, 17.845], [2.514, 9.731, 15.554], [7.977, 5.877, 21.58], [9.726, 1.74, 21.868], [9.977, 7.407, 15.074], [9.728, 6.992, 21.874], [2.728, 5.55, 23.393], [2.802, 7.223, 19.738], [0.96, 7.147, 17.965], [9.622, 7.238, 19.771], [2.74, 2.039, 19.712], [2.728, 3.11, 23.331], [0.972, 3.149, 21.382], [9.727, 0.305, 23.4], [2.726, 1.738, 21.862], [7.976, 3.15, 21.378], [6.148, 1.993, 19.724], [9.726, 5.55, 23.394], [0.978, 5.874, 21.579], [8.15, 4.822, 17.818], [0.977, 8.4, 21.392], [9.082, 9.04, 16.076], [0.976, 9.656, 22.974], [6.227, 6.992, 21.872], [6.225, 3.108, 23.333], [1.05, 3.241, 19.22], [9.808, 4.468, 19.643], [2.753, 9.633, 19.017], [4.478, 5.874, 21.575], [2.726, 8.362, 23.346], [1.297, 6.092, 14.846], [2.716, 4.55, 19.569], [9.862, 5.039, 14.338], [6.016, 5.166, 16.197], [4.881, 2.082, 17.466], [1.303, 0.768, 15.92], [7.401, 3.703, 14.872], [8.7, 9.784, 12.034], [2.708, 6.768, 16.071], [6.243, 0.637, 18.088], [8.939, 3.0, 13.866], [6.198, 4.179, 15.291], [0.807, 1.8, 17.689], [2.808, 2.096, 15.818], [2.748, 7.096, 11.678], [5.243, 7.803, 14.765], [5.562, 5.358, 13.641], [4.512, 7.115, 17.778], [8.647, 3.547, 10.69], [9.176, 6.747, 12.444], [4.415, 3.899, 12.825], [7.559, 3.439, 9.861], [5.033, 3.322, 15.06]]}, "run_times": ["melt and quench of 2 cells with the learned potential PET-MAD, 64 runs (167 atoms): 2,121 to 6,222 s each on 4 vCPUs (AMD EPYC, Intel Xeon).", "r²SCAN relaxation, 128 runs (167 atoms): 126 to 1,137 s each on 16 vCPUs (AMD EPYC, Intel Xeon).", "HSE06 single point, 4 runs (167 atoms): 639 to 1,405 s each on 16 vCPUs (AMD EPYC, Intel Xeon)."]}